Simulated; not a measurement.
{"formula": "GeSi", "space_group": "F-43m", "property": "point defect", "of": {"defect": "interstitial Ar"}, "method": {"name": "r²SCAN supercell at one k-point, searched from several starting structures in PBEsol, corrected for its size, and set against HSE06's band edges, with the energies of the states that are stable or nearly so from a larger supercell of 128 atoms", "program": "VASP 6.6.1, with our DFT code for the band edges and the permittivity, and pydefect 0.10.1 for the correction", "known_error": "This sort of defect wasn't checked systematically, but donors' levels deeper than 0.1 eV were 0.4 eV from measured ones on average, and anion vacancies' 0.6 eV; formation energies were 0.5 eV off for Schottky and Frenkel pairs, nearly all in halides, and a like calculation of neutral oxygen vacancies was 0.8 eV off; those tests had no larger supercell."}, "notes": ["Charges from +2 to −2 were calculated, in a supercell of 54 atoms whose images lie 11.8 Å apart. There, at one mean-value k-point, away from Γ, VASP relaxed eleven defect structures with PBEsol, and then, with r²SCAN, the best at each charge that the defect held. A relaxation stops, often at its first step in the second functional, once it is predicted to gain under 4 meV more in the first or 8 meV in the second, and that gain is counted. One that runs out of steps may have up to 50 meV left. The size correction (after Kumagai and Oba) uses a static permittivity of 13.0.", "Only its likeliest places were calculated, so a lower one may have been missed. Only the nearest neighbours are listed, so longer bonds may be left out."], "caution": "Some of these results are doubtful; see the notes after them.", "values": {"host_band_gap_eV": 1.1, "stable_charges": [0], "transition_levels": [], "formation_energy_with_fermi_level_at_valence_band_top_eV": {"0": 5.94}, "formation_energy_with_fermi_level_in_mid_gap_eV": 5.94, "growth_for_these_energies": {"favours_the_defect": "most", "chemical_potentials_from_elements_at_0_K_eV": {"Ar": 0.0}, "in_equilibrium_with": ["elemental Ar"]}}, "structure": {"cell": {"a": 5.545}, "sites": [["Ge", "4a", 0, 0, 0], ["Si", "4c", 0.25, 0.25, 0.25]], "relaxed_in": "r²SCAN", "starting_structure": "a calculated one from the Materials Project"}, "ground_state": {"method": "r²SCAN", "program": "our DFT code", "energy_above_hull_meV_per_atom": 13, "magnetic_order": "none"}, "notes_on_the_results": {"notes": ["Aligned by the mean electrostatic potential, HSE06's valence-band top lies 0.20 eV below r²SCAN's, and its conduction-band bottom 0.13 eV above r²SCAN's, whose gap is 0.78 eV with the supercell's settings. Unless it is said below, a deep level stays put while those edges move, so its depth changes by that edge's shift.", "With r²SCAN, VASP also relaxed the states that are stable or nearly so in a larger supercell, of 128 atoms whose images lie 15.7 Å apart, and corrected them likewise. That changed their energies by −0.11 eV at 0. The results include those changes, while the structures and any other state's energy are the first cell's. Counting from the valence-band top, the first cell alone gave no level in the gap. A still larger cell might move the formation energy by up to as much again, either way.", "The defect is neutral at every Fermi level, with no level in the gap.", "At a charge of 0, it has 4 Si at 2.55 Å and 6 Ge at 2.85 Å.", "Another form of this crystal is 5 meV per atom lower, so this one may be unstable to a distortion that this supercell can't hold.", "The functionals r²SCAN, HSE06 and DD-RSH-CAM agree that this defect stays neutral, with no donor or acceptor level. These results aren't independent: each hybrid starts from r²SCAN's structures and spins and tries no other charge, and r²SCAN takes HSE06's band edges.", "Across a series of dopants between the atoms in this crystal, r²SCAN and HSE06 agree on the trend of the levels that both give as values. Among 7 dopants, 25 pairs of those levels have the same charges and lie at least 5% of the gap apart in some functional, and both put 25 of these pairs in the same order. That leaves out any level that one of them doesn't settle, on which they may agree less. On whether a dopant can turn positive, negative, both or neither anywhere in the gap, they agree for 14 of the 14 whose stable charges both give. DD-RSH-CAM has too few of those levels to be compared.", "The remaining notes are on the crystal's structure and ground state.", "At its size, the gap in r²SCAN is typically 20 to 40% too narrow, by our tests, and can be under half the real one."]}, "run_times": {"this_property": ["Our DFT code, r²SCAN single point (2 atoms, 6×6×6 k-mesh): 2 s on 4 vCPUs (AMD EPYC 9R05).", "Our DFT code, HSE06 single point with band energies (2 atoms, 7×7×7 k-mesh, bands at 3 k-points): 6 s on 16 vCPUs (AMD EPYC).", "Our DFT code, r²SCAN single point with band energies (2 atoms, 432 k-points, bands at 4 k-points): 3 s on 4 vCPUs (Intel Xeon 6975P-C).", "Our DFT code, r²SCAN DFPT Γ-point phonons, permittivity and Born charges with their ground state (2 atoms, 7×7×7 k-mesh, 10×10×10 k-mesh for the density and further k-points of its own for the field's response): 12 s on 4 vCPUs (Intel Xeon 6975P-C).", "pydefect, finite-size charge corrections, 8 runs: 2 to 3 s each on 4 vCPUs, summing to 17 s.", "Its runs, timed or not, include those on the perfect crystal, and any on an element, but not those behind its hull of competing phases."]}}